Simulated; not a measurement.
{"formula": "ScGeSbO6", "space_group": "P4_2nm", "property": "point defect", "of": {"defect": "Ge on Sb's site"}, "method": {"name": "HSE06 supercell at one k-point, with the atoms held where r²SCAN left them after a search in PBEsol, and corrected for its size", "program": "VASP 6.6.1, with our DFT code for the band gap and the permittivities, and pydefect 0.10.1 for the correction", "known_error": "This sort of defect wasn't checked systematically, but donors' levels deeper than 0.1 eV were 0.3 eV from measured ones on average, and anion vacancies' 0.5 eV; it binds localised holes less deeply than our study in r²SCAN, by up to 2 eV in the widest gaps."}, "notes": ["Charges from +1 to −1 were calculated, in a supercell of 90 atoms whose images lie 10.3 Å apart. There, at one mean-value k-point, away from Γ, VASP relaxed nine defect structures with PBEsol, and then, with r²SCAN, the best at each charge that the defect held. A relaxation stops, often at its first step in the second functional, once it is predicted to gain under 4 meV more in the first or 8 meV in the second, and that gain is counted. One that runs out of steps may have up to 50 meV left. The size correction (after Kumagai and Oba) uses a static permittivity of 12.4 to 14.9 by axis.", "Only the nearest neighbours are listed, so longer bonds may be left out.", "The remaining notes are on the crystal's structure and ground state.", "The gap in r²SCAN is typically 20 to 30% too narrow, by our tests."], "caution": "Some of these results are doubtful; see the notes after them.", "values": {"host_band_gap_eV": 3.79, "stable_charges": [0, -1], "further_charges_may_be_stable": true, "transition_levels": [{"charges": "0/-1", "above_valence_band_eV": 0.67, "below_conduction_band_eV": 3.12}]}, "structure": {"cell": {"a": 4.631, "c": 9.16}, "sites": [["Sc", "2a", 0, 0, 0], ["Ge", "2a", 0, 0, 0.332], ["Sb", "2a", 0, 0, 0.6668], ["O", "4c", 0.184, 0.184, 0.4934], ["O", "4c", 0.1955, 0.1955, 0.1784], ["O", "4c", 0.2069, 0.2069, 0.8257]], "relaxed_in": "r²SCAN", "starting_structure": "a calculated one from the Alexandria database"}, "ground_state": {"method": "r²SCAN", "program": "our DFT code", "energy_above_hull_meV_per_atom": 48, "magnetic_order": "none"}, "notes_on_the_results": {"notes": ["VASP then ran HSE06 on two of the defect's structures and on the perfect cell, with the atoms held. Those are the states that were stable in r²SCAN or might become so, and the hybrid hasn't tested any other charge. The valence-band top is the perfect cell's highest level, moved by r²SCAN's step from its k-point to the true top, and the gap of 3.8 eV is HSE06's by our DFT code. These values leave out spin–orbit coupling, which hardly changes the ground state's gap.", "As the Fermi level rises through the gap, the defect's charge goes from 0 to −1. (0/−1) lies 0.67 eV above the valence-band top and 3.12 eV below the conduction-band bottom. No positive state was found to be stable in the gap (but no starting structure put a second hole into the first one's distortion).", "Counting from the valence-band top, the study from r²SCAN's energies, in the same gap, has (0/−1) at 0.97 eV. That study's energy at a charge of 0 isn't plain r²SCAN's, whose self-interaction tends to spread a carrier. The trapped hole's energy is taken from its orbital, as calculated in the same structure without that carrier.", "At a charge of −1, it has 6 O at 1.93 Å, where Sb had 6 O at 1.99 Å. At a charge of 0, with one unpaired electron and 75% of the atoms' spin on one O, it has 6 O at 1.87 to 2.00 Å, where Sb had 6 O at 1.99 Å.", "With self-interaction taken out, the study in r²SCAN traps a hole 0.97 eV from the valence-band top, at a charge of 0. Methods can differ by half an eV or more on such a carrier, even on one structure.", "HSE06 often makes so wide a gap too narrow, by a few tenths of an eV or, in the widest, by over 2 eV, so levels may lie further from one edge or both than is given, and one just inside the true gap may be missed.", "The remaining notes are on the crystal's structure and ground state.", "The crystal lies 48 meV per atom above another structure of this formula, one from our own calculations in space group P321."]}, "run_times": {"this_property": ["Our DFT code, r²SCAN single point (18 atoms, 75 k-points): 6 s on 4 vCPUs (AMD EPYC).", "Our DFT code, HSE06 single point (18 atoms, 75 k-points): 30 s on 16 vCPUs (AMD EPYC).", "Our DFT code, r²SCAN single point with band energies (18 atoms, 128 k-points, bands at 4 k-points): 9 s on 4 vCPUs (AMD EPYC).", "Our DFT code, r²SCAN DFPT Γ-point phonons, permittivity and Born charges with their ground state (18 atoms, 64 k-points, further k-points of its own for the field's response): 41 s on 16 vCPUs (AMD EPYC).", "pydefect, finite-size charge corrections, 15 runs: 2 to 3 s each on 4 vCPUs, summing to 31 s.", "Its runs, timed or not, include those on the perfect crystal, and the semilocal search for the defect's structures."]}}